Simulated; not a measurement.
{"formula": "Y3BiO6", "space_group": "R-3", "property": "quasiparticle band gap", "method": {"name": "G₀W₀ from r²SCAN, without phonons or spin–orbit coupling, but for the values that name the coupling", "program": "dft", "known_error": "In our tests on nine simple compounds of Tl, Pb or Bi, G₀W₀ from r²SCAN was 0.3 eV too wide on average with spin–orbit coupling."}, "notes": ["For the gap with spin–orbit coupling, each band edge is moved as the coupling moves it in r²SCAN.", "Excitons absorb light below this gap: by some tens of meV in a covalent semiconductor, by up to several tenths of an eV in an oxide, and by 1 to 4 eV where molecular ions or separate groups, such as NO₂⁻ or VO₄³⁻, hold them.", "The DFT code gives the quasiparticle levels, and our own scripts extrapolate them in plane waves and k-points and interpolate them onto a denser mesh of k-points.", "Coordinates of k are in the reciprocal axes of the conventional cell."], "caution": "Some of these results are doubtful; see the notes after them.", "structure": {"cell": {"a": 9.685, "c": 11.482}, "sites": [["Y", "18f", 0.0384, 0.2647, 0.2102], ["Bi", "3a", 0, 0, 0], ["Bi", "3b", 0, 0, 0.5], ["O", "18f", 0.023, 0.2253, 0.4017], ["O", "18f", 0.028, 0.1892, 0.8623]], "relaxed_in": "r²SCAN", "starting_structure": "a calculated one from the Alexandria database"}, "values": {"band_gap_eV": 4.4, "gap_type": "direct, or nearly so", "valence_top_at": "zone-boundary point k = (0.5, 0.5, 0)", "conduction_bottom_at": "zone-boundary point k = (0.5, 0.5, 0)", "least_direct_gap_eV": 4.4, "numerical_error_eV": 0.08, "quasiparticle_weight_at_valence_top": 0.78, "quasiparticle_weight_at_conduction_bottom": 0.82, "gap_between_the_same_states_in_r²SCAN_eV": 3.16, "gap_between_the_same_states_with_bare_exchange_eV": 10.2, "band_gap_with_spin_orbit_eV": 3.98, "least_direct_gap_with_spin_orbit_eV": 3.98}, "ground_state": {"method": "r²SCAN", "program": "dft", "energy_above_hull_meV_per_atom": 90, "band_gap_eV": 3.15, "band_gap_with_spin_orbit_eV": 2.73, "magnetic_order": "none"}, "notes_on_the_results": {"notes": ["Those differ slightly, which adds to the error of any difference between the runs, and can by itself fail a check.", "Other k-points, in another valley or along a flat band, lie so near an edge in energy that whether the gap is direct is too close to tell. Taken at face value, the valence band is about as high at a point near k = (0.04, 0.02, 0.9) as at the zone-boundary point k = (0.5, 0.5, 0), and the conduction band is 0.02 eV higher at a point near k = (0.15, 0.34, 0.59) than at the zone-boundary point k = (0.5, 0.5, 0).", "In r²SCAN the valence-band top is at a point near k = (0.04, 0.02, 0.9), where G₀W₀'s band is too near its own top to tell which is higher.", "On 16 k-points, with the screening and the empty bands cut off at 100 eV, G₀W₀'s gap is an unconverged 3.99 eV. Extrapolating the mesh, from 8 and 16 points, changes that by −0.01 eV. Extrapolating the basis, by runs with harder PAW files and cutoffs of up to 260 eV on a coarser mesh, and by a remainder that is fitted to higher cutoffs in small cells, changes it by +0.43 eV. The numerical error is about ±0.08 eV, mostly from the basis."]}, "run_times": {"this_property": ["G₀W₀@r²SCAN quasiparticle energies with their ground state, 2 runs (20 atoms, 790 bands, 100 eV screening cutoff): 16 s (4 k-points) and 31 s (2×2×2 k-mesh) on 4 vCPUs (AMD EPYC).", "G₀W₀@r²SCAN quasiparticle energies with their ground state (20 atoms, 16 k-points, 790 bands, 100 eV screening cutoff): 62 s on 16 vCPUs (AMD EPYC).", "G₀W₀@r²SCAN quasiparticle energies with their ground state (20 atoms, 4 k-points, 852 bands, 105 eV screening cutoff): 3.9 min on 4 vCPUs (AMD EPYC).", "G₀W₀@r²SCAN quasiparticle energies with their ground state (20 atoms, 4 k-points, 1,588 bands, 165 eV screening cutoff): 2.5 min on 16 vCPUs (AMD EPYC).", "G₀W₀@r²SCAN quasiparticle energies with their ground state (20 atoms, 4 k-points, 3,052 bands, 260 eV screening cutoff): 10 min on 60 vCPUs (Intel Xeon).", "r²SCAN single point with band energies (20 atoms, 32 k-points, bands at 1 k-point): 5 s on 4 vCPUs (Intel Xeon 6975P-C).", "r²SCAN single point with band energies (20 atoms, 32 k-points, bands at 3 k-points): 3 s on one H100 GPU.", "r²SCAN+SOC single point with band energies (20 atoms, 32 k-points, with a search for the band edges over many further k-points): 8 s on 16 vCPUs (AMD EPYC).", "Together these used 11 vCPU-hours and 3 s of an H100."]}}